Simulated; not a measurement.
{"formula": "Li6O(PO4)Br", "space_group": "F-43m", "property": "surface energy and band edges", "of": {"face": "(2 1 1)", "terminations": ["Br (out of O2PBr), with Li at 0.11 Å, O at 0.23 Å and 2 Li at 0.90 Å beneath it as cut", "Li2O2, with O2P (out of O2PBr) at 0.76 Å and Li at 0.87 Å beneath it as cut"]}, "method": {"name": "r²SCAN on a slab, with HSE06 for the band edges that are marked so", "program": "dft", "known_error": "In our tests on ten faces, ionisation energies were on average 0.4 eV off in HSE06 and 0.8 in r²SCAN, and up to 1.1 and 1.7 too low (MgO), and seven faces' affinities 0.3 and 0.4 eV off on average, and up to 0.9 and 1.2; the surface energy is untested."}, "notes": ["The band edges are the crystal's own, and leave out the face's states in the gap, which either side may hold.", "The cut isn't flat, but goes round some atoms.", "The cut breaks 13.1 Li–O (1.93 to 1.96 Å) and 11.9 Li–Br (2.93 Å) bonds per nm², for the two new faces together.", "The slab's two sides differ, so its energy and stress are their means, and any pair of numbers is in the order of the terminations.", "The slab is bare and stoichiometric. A learned potential (PET-OMat) chose its cut and starting positions, from which r²SCAN relaxed it, with its middle held. A reconstruction may have been missed.", "The remaining notes are on the crystal's structure and ground state.", "The gap in r²SCAN is typically 20 to 30% too narrow, by our tests."], "caution": "Some of these results are doubtful; see the notes after them.", "structure": {"cell": {"a": 8.271}, "sites": [["Li", "24f", 0.2329, 0, 0], ["P", "4c", 0.25, 0.25, 0.25], ["O", "4a", 0, 0, 0], ["O", "16e", 0.3579, 0.3579, 0.3579], ["Br", "4d", 0.75, 0.75, 0.75]], "relaxed_in": "r²SCAN", "starting_structure": "a calculated one from the Materials Project", "slab": {"atoms": 130, "thickness_A": 16.9, "surface_cell": {"a": 5.85, "b": 14.33, "gamma": 90.0}}}, "values": {"mean_surface_energy_J_per_m2": 0.75, "ionisation_energy_eV": [7.12, 6.47], "electron_affinity_eV": [0.96, 0.32], "ionisation_energy_hse06_eV": [7.88, 7.2], "electron_affinity_hse06_eV": [0.81, 0.13], "filled_surface_states_above_valence_top_eV": 0.72, "empty_surface_states_below_conduction_bottom_eV": 1.4, "mean_tensile_surface_stress_averaged_over_directions_N_per_m": 0.2, "outer_atoms_move_out_from_slab_middle_A": [{"Br": 0.31}, {"O": -0.12, "Li": -0.24}]}, "ground_state": {"method": "r²SCAN", "program": "dft", "energy_above_hull_meV_per_atom": 0, "magnetic_order": "none"}, "notes_on_the_results": {"notes": ["The gap is wider than any in our tests, so the band edges may be off by more than in those."]}, "run_times": {"this_property": ["The learned potential PET-OMat, first guess at the structure, which DFT may not use (13 atoms): 11 s on 4 vCPUs (AMD EPYC).", "The learned potential PET-OMat, screening and relaxations of candidate slabs, 5 runs (at most 128 atoms): from 2.8 min (1 face) to 6.0 min (8 faces) on 16 vCPUs (AMD EPYC), summing to 20 min.", "r²SCAN relaxation in a fixed cell, 4 runs (6 k-points, cell with vacuum): from 19 s (78 atoms, 4 steps) to 80 s (130 atoms, 6 steps) on 16 vCPUs (AMD EPYC), summing to 2.8 min.", "r²SCAN single point, 13 runs: from 13 s (65 atoms, 16 k-points, cell with vacuum) to 5.8 min (182 atoms, 30 k-points, cell with vacuum) on 16 vCPUs (AMD EPYC), summing to 15 min.", "r²SCAN single point, 8 runs: from 9 s (13 atoms, 108 k-points) to 2.6 min (13 atoms, 1,750 k-points) on 4 vCPUs (AMD EPYC), summing to 5.2 min.", "r²SCAN single point with band energies, 2 runs (cell with vacuum): 46 s (78 atoms, 12 k-points, bands at 22 k-points) and 1.9 min (130 atoms, 8 k-points, bands at 18 k-points) on 16 vCPUs (AMD EPYC).", "r²SCAN single point with band energies (13 atoms, 4×4×4 k-mesh, bands at 1 k-point): 6 s on 4 vCPUs (AMD EPYC).", "HSE06 single point with band energies (13 atoms, 4×4×4 k-mesh, bands at 1 k-point): 13 s on 16 vCPUs (AMD EPYC).", "HSE06 single point, 2 runs (cell with vacuum): 39 s (52 atoms, 6 k-points) and 74 s (91 atoms, 3 k-points) on 16 vCPUs (AMD EPYC).", "Together these used 12 vCPU-hours.", "These runs were for 5 cuts of its faces together."]}}